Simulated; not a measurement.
{"formula": "Ba3Al3P5", "space_group": "R-3c", "property": "large polarons", "method": {"name": "r²SCAN+rVV10, by Fröhlich's model and Feynman's solution of it, from the band masses, the Born charges and the vibrations at Γ, with the response to a field in r²SCAN", "program": "dft", "known_error": "In our tests on six simple semiconductors and halides, the electrons' coupling lay within 20% of the value that follows from measurements in five (listed by Devreese, arXiv:cond-mat/0004497) and was half of it in CuCl (whose measured phonon we took from memory), and holes, edges of d or f bands and compounds of Pb, Bi or Po weren't tested."}, "notes": ["Masses are in electron masses, at the polar phonons' energy from each band edge, and α is the Fröhlich coupling. The model leaves out short-range forces, which can trap a carrier whatever its α.", "Here k is in the reciprocal vectors of the cell that is given.", "The remaining notes are on the crystal's structure and ground state.", "The gap in r²SCAN+rVV10 is typically 20 to 30% too narrow, by our tests."], "values": {"electron_frohlich_coupling": 2.25, "electron_polaron_binding_meV": 65, "electron_polaron_mass_m_e": null, "hole_frohlich_coupling": 1.81, "hole_polaron_binding_meV": 52, "hole_polaron_mass_m_e": 1.8, "mean_longitudinal_polar_phonon_meV": 28}, "structure": {"cell": {"a": 14.593, "c": 29.032}, "sites": [["Ba", "6a", 0, 0, 0.25], ["Ba", "12c", 0, 0, 0.1006], ["Ba", "36f", 0.0231, 0.473, 0.3262], ["Al", "18e", 0.2704, 0, 0.25], ["Al", "36f", 0.0311, 0.4763, 0.0485], ["P", "18e", 0.6347, 0, 0.25], ["P", "36f", 0.0416, 0.2269, 0.9303], ["P", "36f", 0.0634, 0.2018, 0.3116]], "relaxed_in": "r²SCAN+rVV10", "starting_structure": "a measured one from the Crystallography Open Database"}, "ground_state": {"method": "r²SCAN+rVV10", "program": "dft", "energy_above_hull_meV_per_atom": 0, "magnetic_order": "none"}, "notes_on_the_results": {"notes": ["ε∞ is 7.29 and ε₀ is 15.5, and 1/ε∞ − 1/ε₀, as a mean over directions, is 0.0728. The longitudinal polar modes that screen most lie between 16 and 57 meV. One mean stands for them only roughly.", "Electrons, at Γ: the conductivity mass is 1.8, and α uses ⟨√m⟩² = 1.8, over 2 bands. Summed over the polar modes, α is 2.25, and with a mean phonon of 28 meV the length √(ħ/2mω) is 8.6 Å. The polaron is bound by 65.3 meV, and its mass is 2.9. The bands' mixing, which is left out, would make the polaron heavier. By direction and band, the masses run from about 0.91 to 4.0 or more, so one mass stands for them only roughly. The band is no ellipsoid, and by a rough estimate its warping could change the polaron's mass by over a fifth. So the polaron's mass counts as no value.", "Holes, at the zone-boundary point k = (0, 0.5, 1): the conductivity mass is 1.2, and α uses ⟨√m⟩² = 1.2. Summed over the polar modes, α is 1.81, and with a mean phonon of 28 meV the length √(ħ/2mω) is 10.7 Å. The polaron is bound by 52.2 meV, and its mass is 1.8. With the band's anisotropy, the coupling adds to the polaron's mass, to first order, as α = 2.17 would in a round band. By direction and band, the masses run from about 0.49 to 2.5 or more, so one mass stands for them only roughly.", "Each band within 0.12 eV of an edge is calculated out to 0.4 Å⁻¹ from it, and interpolated smoothly between the calculated directions. The conductivity mass is from the carriers' mean squared speed in those bands, by Boltzmann's weights. Their kT is set to two fifths of the phonons' energy, so that a parabolic band's current would be carried at that energy.", "For the coupling and the range of masses, a band is taken as a parabola in each direction, which understates α and the polaron's mass where it flattens further out. Where it doesn't reach the phonons' energy, the parabola is fitted where it comes nearest to that, and is rough. In the coupling, a split-off band counts by its Boltzmann factor at 300 K, or is left out if it's over 0.04 eV away and flat in some direction. A polaron's mass is the conductivity mass times the factor that Feynman's whole solution gives for the ellipsoid that best fits its band."]}, "run_times": {"this_property": ["r²SCAN+rVV10 finite-difference Γ-point phonons with their ground state (66 atoms, 16 k-points): 29 min on 16 vCPUs (Intel Xeon).", "r²SCAN DFPT permittivity and Born charges with their ground state (66 atoms, 16 k-points, further k-points of its own for the field's response): 3.8 min on 16 vCPUs (Intel Xeon).", "r²SCAN+rVV10 single point with band energies, 2 runs (66 atoms, 9 k-points): 98 s (bands at 105 k-points) and 2.2 min (bands at 56 k-points) on 16 vCPUs.", "Together these used 9.9 vCPU-hours."]}}